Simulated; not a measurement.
{"formula": "Ca3UO6", "space_group": "P2_1/c", "property": "effective masses", "method": {"name": "r²SCAN without spin–orbit coupling or phonons, as the bare bands' conductivity masses, averaged over each edge's carriers at 300 K", "program": "The DFT code and BoltzTraP2 26.3.1"}, "notes": ["A carrier's mass is the harmonic mean over directions.", "The distance to the next band is the least at one k-point, among the states within 0.1 eV of the edge.", "A density-of-states mass gives the effective density of states at 300 K, and can lie under the conductivity mass where a band isn't parabolic.", "Values are capped at 50 mₑ. A heavier mass is only rough, and the interpolation's noise can make it far too light.", "In reality an actinide's 5f bands are much changed by spin–orbit coupling and by correlation, which are left out, so the figures for any edge that is made of them are only a rough guide.", "Coordinates of k are in the reciprocal axes of the conventional cell.", "The remaining notes are on the crystal's structure and ground state.", "A real form can lie above another if it is made at high pressure or temperature. DFT can also misrank two forms, as r²SCAN puts rutile above anatase, and hcp Co above bcc.", "Where empty 5f levels set the gap, that in r²SCAN can be far narrower than a hybrid functional's, and we haven't tested it against measurement.", "With spin–orbit coupling a gap in r²SCAN is usually too narrow, so it needn't be nearer the real one than the gap without."], "caution": "Some of these results are doubtful; see the notes after them.", "structure": {"cell": {"a": 5.713, "b": 5.953, "c": 10.013, "beta": 123.96}, "sites": [["Ca", "2a", 0, 0, 0], ["Ca", "4e", 0.2238, 0.0541, 0.7409], ["U", "2d", 0.5, 0, 0.5], ["O", "4e", 0.1484, 0.1789, 0.4442], ["O", "4e", 0.2392, 0.7147, 0.4169], ["O", "4e", 0.3983, 0.0706, 0.2678]], "relaxed_in": "r²SCAN", "starting_structure": "a calculated one from the Materials Project"}, "values": {"electron_mass_mₑ": "over 50", "electron_masses_by_direction_mₑ": {"at 19° from a": "over 50", "at 19° from the normal to the ab plane": "over 50", "along b": "over 50"}, "electron_density_of_states_mass_mₑ": 36, "effective_density_of_conduction_states_at_300_K_per_cm3": 5.4e+21, "conduction_bottom_at": "zone-boundary point k = (0.5, 0, 0)", "distance_to_the_next_conduction_band_eV": 0.0, "hole_mass_mₑ": 2.8, "hole_masses_by_direction_mₑ": {"at 11° from [10−1]": 1.9, "along b": 2.3, "at 25° from [101]": 8.5}, "hole_density_of_states_mass_mₑ": 3.1, "effective_density_of_valence_states_at_300_K_per_cm3": 1.4e+20, "valence_top_at": "Γ", "distance_to_the_next_valence_band_eV": 0.02}, "ground_state": {"method": "r²SCAN", "program": "dft", "energy_above_hull_meV_per_atom": 25, "magnetic_order": "none"}, "notes_on_the_results": {"notes": ["Electrons, whose edge lies at the zone-boundary point k = (0.5, 0, 0): 76 mₑ at 19° from a, 250 at 19° from the normal to the ab plane and 320 along b, with a harmonic mean of 150. Their density-of-states mass, with all bands and valleys, is 35.9 mₑ. At the edge's own wavevector, the next band lies 0.04 eV higher. Among the states within 0.1 eV of the edge, that vertical distance falls to zero.", "The remaining notes are on the crystal's structure and ground state.", "The crystal's relaxation began in space group P2_1 with 20 atoms in the primitive cell, and ended within 0.03 Å of the higher symmetry of space group P2_1/c.", "The crystal lies 25 meV per atom above another structure of this formula, one from the Materials Project in space group R-3."], "on_the_method": {"known_error": "We have no test on bands as narrow as its electrons', whose masses depend strongly on the functional, and whose real carriers often hop as small polarons."}}, "run_times": {"this_property": ["r²SCAN single point with band energies, 5 runs (20 atoms, 36 k-points): from 10 s (bands at 63 k-points) to 31 s (bands at 320 k-points) on 16 vCPUs (AMD EPYC), summing to 98 s.", "r²SCAN single point with band energies (20 atoms, 36 k-points, bands at 5 k-points): 14 s on 4 vCPUs (AMD EPYC).", "BoltzTraP2, band interpolation and Boltzmann transport (20 atoms, 8 bands, 547 irreducible k-points): 36 s on 4 vCPUs (AMD EPYC).", "Together these used 29 vCPU-minutes."]}}